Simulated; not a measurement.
{"formula": "Y2CuFeO6", "space_group": "P2_1/c", "property": "effective masses", "method": {"name": "r²SCAN+U without spin–orbit coupling or phonons, as the bare bands' conductivity masses, averaged over each edge's carriers at 300 K", "program": "The DFT code and BoltzTraP2 26.3.1", "known_error": "We have no test on magnets, whose masses depend strongly on the functional and the U."}, "notes": ["A carrier's mass is the harmonic mean over directions.", "The distance to the next band is the least at one k-point, among the states within 0.1 eV of the edge.", "A density-of-states mass is that of one band with both spins which would hold as many carriers.", "The moments are held in their order, which a real crystal may have lost at 300 K. Another order, even of nearly the same energy, can halve or double a heavy mass.", "These masses can depend strongly on the U, and with the same U two codes differed by a quarter in one of our tests. Real carriers in such a crystal may hop as small polarons, which are left out.", "Coordinates of k are in the reciprocal axes of the conventional cell.", "The remaining notes are on the crystal's structure and ground state.", "r²SCAN binds monovalent Cu in oxides too weakly against divalent Cu and the metal, by about 0.1 eV for each Cu atom in our test against measurement. So it makes Cu₂O unstable against CuO and Cu, though the real one is stable.", "r²SCAN+U can choose the wrong magnetic order, or give one to a crystal that really has none."], "caution": "Some of these results are doubtful; see the notes after them.", "values": {"electron_mass_mₑ": 2.3, "electron_masses_by_direction_mₑ": {"along b": 1.4, "at 19° from the normal to the ab plane": 2.9, "at 19° from a": 4.1}, "electron_density_of_states_mass_mₑ": 5.0, "effective_density_of_conduction_states_at_300_K_per_cm3": 2.8e+20, "conduction_bottom_at": "near k = (0.33, 0.43, −0.33)", "distance_to_the_next_conduction_band_of_its_spin_eV": 0.0, "distance_to_the_conduction_bottom_of_the_other_spin_eV": 1.47, "hole_mass_mₑ": 1.2, "hole_masses_by_direction_mₑ": {"at 15° from the normal to the ab plane": 0.79, "along b": 1.3, "at 15° from a": 1.8}, "hole_density_of_states_mass_mₑ": 0.85, "effective_density_of_valence_states_at_300_K_per_cm3": 2e+19, "valence_top_at": "zone-boundary point k = (0.5, 0, 0)", "distance_to_the_next_valence_band_of_its_spin_eV": 0.0, "distance_to_the_valence_top_of_the_other_spin_eV": 0.32}, "structure": {"cell": {"a": 5.246, "b": 5.57, "c": 9.153, "beta": 124.63}, "sites": [["Y", "4e", 0.2309, 0.0713, 0.7497], ["Cu", "2a", 0, 0, 0], ["Fe", "2d", 0.5, 0, 0.5], ["O", "4e", 0.1411, 0.1955, 0.4463], ["O", "4e", 0.2523, 0.6984, 0.445], ["O", "4e", 0.3563, 0.0351, 0.25]], "relaxed_in": "r²SCAN+U (U = 2.5 eV on Fe)", "starting_structure": "a calculated one from the Alexandria database"}, "ground_state": {"method": "r²SCAN+U", "program": "dft", "energy_above_hull_meV_per_atom": 8, "magnetic_order": "ferrimagnetic"}, "notes_on_the_results": {"notes": ["HSE06 puts the conduction bottom at zone-boundary point k = (0.5, 0.5, −0.5), so the electrons' masses may differ from these.", "The gap of these bands, 0.84 eV, is well under HSE06's, 1.67, but HSE06 can overstate the gaps of such compounds, so either may be the nearer.", "The remaining notes are on the crystal's structure and ground state.", "The crystal has moments on Cu, which has no U, and in our tests on such compounds the gap in r²SCAN+U was typically a third of HSE06's."]}, "run_times": {"this_property": ["r²SCAN+U single point with band energies, 6 runs (20 atoms, 200 k-points, spin-polarised): from 25 s (bands at 77 k-points) to 50 s (bands at 320 k-points) on 16 vCPUs (AMD EPYC), summing to 4.2 min.", "BoltzTraP2, band interpolation and Boltzmann transport (20 atoms, 12 bands, 581 irreducible k-points): 11 s on 4 vCPUs (AMD EPYC).", "Together these used 68 vCPU-minutes."]}}